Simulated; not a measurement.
{"formula": "SrPd3O4", "space_group": "Pm-3n", "property": "phonon-limited electrical resistivity", "method": {"name": "An attempt at harmonic phonons and their coupling to the electrons by linear response in r²SCAN, without spin–orbit coupling, and then at the Boltzmann equation, whose result our own script scales to the converged plasma energy", "program": "dft"}, "notes": ["The DFT code relaxed the crystal again in r²SCAN, where its volume is the same. Linear response gave its harmonic phonons and their coupling to the electrons, on a mesh that stands for a supercell 12 Å wide. The electrons' smearing of 0.4 eV, with which the phonons were calculated, can hide a weak charge-density wave. For the sums over the Fermi surface, the phonons and their coupling were interpolated onto a much denser mesh."], "caution": "Some of these results are doubtful; see the notes after them.", "values": {"resistivity_300K_microohm_cm": null}, "structure": {"cell": {"a": 5.844}, "sites": [["Sr", "2a", 0, 0, 0], ["Pd", "6c", 0.25, 0, 0.5], ["O", "8e", 0.25, 0.25, 0.25]], "relaxed_in": "r²SCAN", "starting_structure": "a measured one from the Crystallography Open Database"}, "ground_state": {"method": "r²SCAN", "program": "dft", "energy_above_hull_meV_per_atom": 0, "magnetic_order": "none"}, "notes_on_the_results": {"notes": ["No value is given. It is a semimetal or a poor metal, with a plasma energy of 0.9 eV in r²SCAN, whose few carriers depend too much on the functional and the mesh.", "The run's numbers follow all the same. They may be far off.", "By the Boltzmann equation, phonons give a perfect crystal 37.0 μΩ cm at 300 K.", "Carriers, in r²SCAN: a plasma energy of 0.88 eV, 0.16 states per eV per atom at the Fermi level, and a root mean square speed of 0.15 × 10⁶ m/s.", "Scattering: λ = 0.05, and λ_tr = 0.05 with each collision counted by how much it turns the current. Half of λ_tr comes from phonons under 19.4 meV. The lifetime, by Drude's formula, is 172 fs.", "In μΩ cm, the resistivity is 1207 λ_tr over the square of the plasma energy in eV, times 0.87 for how fully 300 K excites the phonons, and times 0.50 for the rest: the current favours the states that scatter least, and the bands change within kT of the Fermi level. With only the temperature and the phonons' excitation changed, as in Ziman's formula, it rises by 0.412% per K at 300 K, and falls to 5.10 μΩ cm at 77 K, where that formula errs high. Half of the resistivity at 77 K comes from phonons under 12.2 meV.", "The mean free path, weighted by the current, is 44.0 nm. A square wire 8 nm wide along an edge of the cubic cell would have 155 μΩ cm, if its walls scatter every electron diffusely. Wires in other directions may differ: in our two tests on cubic metals, they gave up to 7% more in NiAl, and about twice as much in ReO₃.", "By Drude's formula, the resistivity is scaled from the plasma energy on the Fermi surface's mesh to the converged one. The mean free path isn't scaled, and its change with the mesh isn't given. With an eighth of the points on the mesh for the Fermi surface, the resistivity comes out 3% lower, and the wire's differs by 1%. The density of states on the mesh for the Fermi surface is 12% above the converged one, so λ is probably about as much too high. The figure that is given for the states at the Fermi level is the converged one, and not the mesh's. The phonons' own mesh wasn't refined.", "The remaining notes are on the crystal's structure and ground state.", "The ground state's bands, in r²SCAN, touch or overlap only slightly, and that functional can close a real gap."], "on_the_method": {"known_error": "In our tests it gave 0.35 to 1.6 times the measured resistivities of 37 compounds, and typically 0.85 times. Those runs had passed the checks that this one failed."}}, "run_times": {"this_property": ["r²SCAN single point, 2 runs (16 atoms): 6 s (54 k-points) and 14 s (500 k-points) on 4 vCPUs (AMD EPYC).", "r²SCAN relaxation (16 atoms, 256 k-points, 4 steps): 6 s on 16 vCPUs (AMD EPYC).", "r²SCAN DFPT electron–phonon coupling with its ground state, Boltzmann resistivity and Eliashberg equations (16 atoms, 6×6×6 k-mesh, 2×2×2 q-mesh, 14×14×14 fine k- and q-mesh): 10 min on 60 vCPUs (Intel Xeon).", "Together these used 10 vCPU-hours."]}}